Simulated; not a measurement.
{"formula": "Sr2CaMg3Sn4", "space_group": "P-4m2", "property": "electric field gradients and quadrupole couplings", "method": {"name": "r²SCAN", "program": "dft", "known_error": "In our tests on 74 crystals, 83 quadrupole couplings of various elements lay typically 10% from the measured ones, and within 25% four times in five, though small ones can be far off."}, "notes": ["The gradients are for atoms at rest. Vzz is the tensor's principal value of largest size. A coupling is the size of eQVzz/h, for the isotope's tabulated quadrupole moment Q (Stone, IAEA, INDC(NDS)-0833, 2021). A site's number counts its element's sites in the structure's order.", "Spin–orbit coupling is left out, which can move the gradients at and beside Sn. In our tests it moved some heavy elements' by next to nothing, and Bi's in Bi₂Se₃ by over half."], "caution": "Some of these results are doubtful; see the notes after them.", "structure": {"cell": {"a": 4.88, "c": 12.452}, "sites": [["Sr", "2g", 0, 0.5, 0.2626], ["Ca", "1a", 0, 0, 0], ["Mg", "1b", 0.5, 0.5, 0], ["Mg", "2g", 0, 0.5, 0.6326], ["Sn", "1c", 0.5, 0.5, 0.5], ["Sn", "1d", 0, 0, 0.5], ["Sn", "2g", 0, 0.5, 0.8526]], "relaxed_in": "r²SCAN", "starting_structure": "a calculated one from the Alexandria database"}, "values": {"sites": {"Sr": {"Vzz_1e21_V_per_m2": 2.05, "asymmetry": 0.71, "isotope": "87Sr", "quadrupole_coupling_size_MHz": 15.1, "highest_NQR_line_MHz": 2.41}, "Ca": {"Vzz_1e21_V_per_m2": -0.89, "asymmetry": 0.0, "isotope": "43Ca", "quadrupole_coupling_size_MHz": 0.877, "highest_NQR_line_MHz": 0.188}, "Mg1": {"Vzz_1e21_V_per_m2": 0.16, "asymmetry": 0.0, "Vzz_axis": "along c", "isotope": "25Mg", "quadrupole_coupling_size_MHz": 0.79, "highest_NQR_line_MHz": 0.237}, "Mg2": {"Vzz_1e21_V_per_m2": -1.06, "asymmetry": 0.12, "Vzz_axis": "along c (towards a neighbouring Sn)", "isotope": "25Mg", "quadrupole_coupling_size_MHz": 5.09, "highest_NQR_line_MHz": 1.52}, "Sn1": {"Vzz_1e21_V_per_m2": -21.8, "asymmetry": 0.0}, "Sn2": {"Vzz_1e21_V_per_m2": -24.4, "asymmetry": 0.0}, "Sn3": {"Vzz_1e21_V_per_m2": -9.25, "asymmetry": 0.89}}}, "ground_state": {"method": "r²SCAN", "program": "dft", "energy_above_hull_meV_per_atom": 93, "magnetic_order": "none"}, "notes_on_the_results": {"notes": ["At Sr, Ca, Sn1, Sn2 and Sn3, a coarser mesh of k-points may change the gradient by up to a quarter, or by 0.04 × 10²¹ V/m² where it is small.", "Where the asymmetry is near 1, Vzz's sign and axis say little."]}, "run_times": {"this_property": ["r²SCAN single point with electric field gradients, 2 runs (10 atoms): 12 s (648 k-points) and 25 s (1,352 k-points) on 16 vCPUs (AMD EPYC)."]}}